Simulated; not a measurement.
{"formula": "V6CrSi", "space_group": "Amm2", "property": "relaxed structure and formation energy", "method": {"name": "r²SCAN", "program": "dft", "known_error": "On alloys and other crystals with few anions or none in our tests, it missed measured formation enthalpies by 0.05 eV per atom and volumes by 1.5% on average. Its competing phases and elements may have used any of our builds. Put on one zero, their energies agreed within 0.13 meV per atom in nine of ten, but about one magnetic run in fifty ended in another state."}, "notes": ["A learned potential took the relaxation's first steps, and DFT finished it. No distortion of lower symmetry was looked for, except any that an order of spins or orbitals brings, so the crystal may be unstable against one.", "The hull is built from a list of measured and predicted phases of these elements, in the same method. Most of those were relaxed by a learned potential and then loosely by DFT, which in a few left the potential's cell as it was.", "In our tests the cohesive energies of 22 transition metals missed by 0.4 eV per atom on average, and a compound carries its elements' errors in proportion.", "The states at the Fermi level are averaged over about 0.1 eV.", "A label such as V1 counts that element's sites, in the structure's order.", "The formation energy is relative to bcc V, antiferromagnetic bcc Cr and diamond Si.", "r²SCAN puts the magnetic metals Cr, Fe and Co too low in energy beside many of their compounds, so one that has been made can seem unstable, most of all where that element is among its competing phases. In our tests, the formation energies of CoSb, Co₂P, Zr₂Co, HfCo₂, FeGe, FeSi and Cr₃Si lay about 0.1 to 0.2 eV per atom above measured ones, but those of Pt's alloys with Cr or Fe (CrPt₃, FePt, FePt₃ and Fe₃Pt) lay about as far below."], "values": {"formation_energy_eV_per_atom": -0.2, "energy_above_hull_meV_per_atom": 63, "cohesive_energy_eV_per_atom": 4.72, "band_gap_eV": 0.0, "states_at_fermi_level_per_eV_per_atom": 0.89, "unenhanced_sommerfeld_coefficient_mJ_per_K2_per_mol_of_atoms": 2.1, "density_g_per_cm3": 6.28, "volume_Å3_per_atom": 12.75, "magnetic_order": "none", "dimensions_of_bonding": 3, "is_polar": true, "nearest_neighbours_Å": {"V–V": 2.51, "V–Cr": 2.52, "V–Si": 2.55}, "neighbours": {"V1": "10 V (8 at 2.53 to 2.58 and 2 at 3.00 Å), 2 Si at 2.87 Å and 2 Cr at 2.94 Å", "V2": "10 V (8 at 2.51 to 2.57 and 2 at 3.00 Å), 2 Si at 2.94 Å and 2 Cr at 3.01 Å", "V3": "10 V at 2.51 to 3.07 Å, 2 Cr at 2.52 and 2.59 Å and 2 Si at 2.58 Å", "V4": "2 Cr at 2.53 Å, 10 V at 2.54 to 3.00 Å and 2 Si at 2.55 and 2.56 Å", "Cr": "12 V (8 at 2.52 to 2.59 and 4 at 2.94 to 3.01 Å) and 2 Si at 2.91 Å", "Si": "12 V at 2.55 to 2.94 Å and 2 Cr at 2.91 Å"}, "lowest_mixture_of_other_formulas": [{"formula": "V13Si3", "space_group": "Fm-3", "share_of_atoms": 0.667, "formation_energy_eV_per_atom": -0.395, "structure_is_from": "our own calculations"}, {"formula": "V", "share_of_atoms": 0.208}, {"formula": "Cr", "share_of_atoms": 0.125}], "energy_above_that_mixture_meV_per_atom": 63}, "structure": {"cell": {"a": 4.16, "b": 5.871, "c": 8.35}, "sites": [["V", "2a", 0, 0, 0], ["V", "2b", 0.5, 0, 0.2591], ["V", "4d", 0, 0.2389, 0.2589], ["V", "4e", 0.5, 0.2445, 0.5095], ["Cr", "2a", 0, 0, 0.5193], ["Si", "2b", 0.5, 0, 0.7632]], "relaxed_in": "r²SCAN", "before_relaxation": {"source": "a calculated one from the Alexandria database", "space_group": "Amm2", "cell": {"a": 4.184, "b": 5.911, "c": 8.387}, "sites": [["V", "2a", 0, 0, 0], ["V", "2b", 0.5, 0, 0.2584], ["V", "4d", 0, 0.2397, 0.2581], ["V", "4e", 0.5, 0.2449, 0.5091], ["Cr", "2a", 0, 0, 0.5177], ["Si", "2b", 0.5, 0, 0.7626]]}}, "notes_on_the_results": {"notes": ["Another structure of this formula, one from Alexandria in space group Pm-3, lies 39 meV per atom below the crystal. That structure has a formation energy of −0.239 eV per atom and 12.9 Å³ per atom, and is listed with 8 atoms in its primitive cell. On its own mesh of k-points, that structure's gap is zero in r²SCAN.", "No lower state came from starting with parallel or opposed spins."]}, "run_times": {"relaxation_and_ground_state": ["The learned potential PET-OMat, first guess at the structure, which DFT may not use (8 atoms): 14 s on 4 vCPUs (AMD EPYC).", "r²SCAN single point, 28 runs: from 10 s (8 atoms, 360 k-points, light settings) to 2.1 min (16 atoms, 128 k-points, spin-polarised, light settings) on 4 vCPUs, summing to 18 min.", "r²SCAN single point, 3 runs (16 atoms, spin-polarised, light settings): from 11 s to 35 s (both of those: 180 k-points) on 16 vCPUs, summing to 65 s.", "r²SCAN relaxation, 7 runs: from 14 s (8 atoms, 420 k-points, 6 steps) to 70 s (16 atoms, 175 k-points, spin-polarised, 8 steps) on 16 vCPUs (AMD EPYC), summing to 5.2 min.", "r²SCAN single point (8 atoms, 256 k-points, spin-polarised, light settings): 3.6 min on 4 vCPUs (AMD EPYC).", "r²SCAN single point with band energies (8 atoms, 420 k-points, bands at 346 k-points): 12 s on 16 vCPUs (AMD EPYC).", "Together these used 3.2 vCPU-hours."]}}